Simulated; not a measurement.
{"formula": "Co3RhGa4", "space_group": "Pmmm", "property": "plasma frequency and Fermi velocity", "method": {"name": "r²SCAN", "program": "The DFT code and BoltzTraP2 26.3.1", "known_error": "In our tests on 28 metals, its plasma frequencies missed the measured ones by 13% in the median and were mostly too high, most of all in the magnets Fe and FeSn, at 1.7 and 2.6 times the measured."}, "notes": ["BoltzTraP2 interpolated the bands from 2080 irreducible k-points. The sums over the Fermi surface are at 300 K, without spin–orbit coupling, averaged over magnetic domains. The plasma frequency is Drude's, unscreened. All electrons are taken to have one mean free path λ, which isn't calculated. Correlations that make electrons heavier are left out.", "These are the figures of the magnetic order that is given, and can change much with that order.", "The remaining notes are on the crystal's structure and ground state.", "r²SCAN puts the magnetic metals Cr, Fe and Co too low in energy beside many of their compounds, so one that has been made can seem unstable, most of all where that element is among its competing phases.", "r²SCAN can give a metal moments that are too large, or that the real one lacks, and can choose the wrong order."], "caution": "The crystal's structure or ground state is in some doubt; see the notes after the results.", "values": {"plasma_frequency_eV": 3.79, "rms_fermi_velocity_1e5_m_per_s": 4.76, "resistivity_times_mean_free_path_1e-16_ohm_m2": 18.5, "lowest_plasma_frequency_eV": 3.63, "highest_plasma_frequency_eV": 4.07, "resistivity_times_mean_free_path_along_best_axis_1e-16_ohm_m2": 15.4, "resistivity_times_mean_free_path_along_worst_axis_1e-16_ohm_m2": 20.8}, "structure": {"cell": {"a": 2.922, "b": 4.093, "c": 8.169}, "sites": [["Co", "1a", 0, 0, 0], ["Co", "2r", 0, 0.5, 0.2466], ["Rh", "1c", 0, 0, 0.5], ["Ga", "1f", 0.5, 0.5, 0], ["Ga", "1h", 0.5, 0.5, 0.5], ["Ga", "2s", 0.5, 0, 0.2398]], "relaxed_in": "r²SCAN", "starting_structure": "a calculated one from the Alexandria database"}, "ground_state": {"method": "r²SCAN", "program": "dft", "energy_above_hull_meV_per_atom": 15, "magnetic_order": "antiferromagnetic"}, "notes_on_the_results": {"notes": ["The plasma frequency is 4.07 eV along a, 3.65 along b and 3.63 along c, with a root mean square of 3.79. On their own k-mesh, these sums have 0.30 states per eV and atom at the Fermi level.", "The resistivity times λ is 15.4 × 10⁻¹⁶ Ω m² along a, 20.2 along b and 20.8 along c, with a harmonic mean of 18.5.", "The remaining notes are on the crystal's structure and ground state.", "In its magnetic order, a distortion strains the crystal by up to 1.2% and shifts atoms by up to 0.02 Å, which is averaged out in the structure that is given."]}, "run_times": {"this_property": ["r²SCAN single point with band energies, 12 runs (16 atoms, 432 k-points, spin-polarised): from 31 s (bands at 108 k-points) to 90 s (bands at 320 k-points) on 16 vCPUs (AMD EPYC), summing to 12 min.", "BoltzTraP2, band interpolation and Boltzmann transport, 4 runs (16 atoms, 18 bands): from 7 s (108 irreducible k-points) to 31 s (2,080 irreducible k-points) on 4 vCPUs (AMD EPYC), summing to 55 s.", "Together these used 3.3 vCPU-hours."]}}